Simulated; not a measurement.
{"formula": "RbNaCu2F8", "space_group": "I-4", "property": "band gap", "method": {"name": "HSE06, without phonons or spin–orbit coupling, but for the values that name the coupling", "program": "dft", "known_error": "In our one test on a compound with trivalent Cu, Ag or Au, the mixed-valent AgO, HSE06's gap was a few tenths of an eV narrower than the measured one, though it often overstates other metals' gaps between d levels."}, "notes": ["If this gap lies between the filled and the empty d levels of Cu, HSE06 may overstate it, since in pyrite it sets such levels over 1 eV farther apart than GW does (Zhang and Jiang, 2021, Front. Chem. 9, 747972).", "Coordinates of k are in the reciprocal axes of the conventional cell."], "structure": {"cell": {"a": 5.8, "c": 9.651}, "sites": [["Rb", "2a", 0, 0, 0], ["Na", "2c", 0, 0.5, 0.25], ["Cu", "2b", 0, 0, 0.5], ["Cu", "2d", 0, 0.5, 0.75], ["F", "8g", 0.0055, 0.3001, 0.4873], ["F", "8g", 0.1674, 0.2465, 0.7544]], "relaxed_in": "r²SCAN", "starting_structure": "a calculated one from the Alexandria database"}, "values": {"band_gap_eV": 3.58, "gap_type": "indirect", "valence_top_at": "zone-boundary point k = (0, 0, 1)", "conduction_bottom_at": "zone-boundary point k = (0.5, 0.5, 0.5)", "least_direct_gap_eV": 3.73, "least_direct_gap_at": "zone-boundary point k = (0, 0, 1)", "band_gap_with_spin_orbit_eV": 3.55}, "ground_state": {"method": "r²SCAN", "program": "dft", "energy_above_hull_meV_per_atom": 79, "band_gap_eV": 1.54, "magnetic_order": "none"}, "notes_on_the_results": {"notes": ["The gap with spin–orbit coupling is HSE06's, less the 0.03 eV that the coupling takes from the gap in r²SCAN on this structure.", "In hindsight, the test on AgO probably shows no error of HSE06's."]}, "run_times": {"this_property": ["HSE06 single point with band energies (12 atoms, 4×4×4 k-mesh, bands at 2 k-points): 25 s on 16 vCPUs (Intel Xeon).", "r²SCAN+SOC single point with band energies (12 atoms, 4×4×4 k-mesh, with a search for the band edges over many further k-points): 25 s on 16 vCPUs (Intel Xeon).", "Together these used 13 vCPU-minutes.", "Of these, the runs added for a study of the band edges with spin–orbit coupling (methods run: r²SCAN+SOC) used 6.7 vCPU-minutes.", "A calculation may also rest on runs that weren't added for it."]}}